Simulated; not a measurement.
{"formula": "Ti3O3N2", "space_group": "Cmc2_1", "property": "band gap under pressure", "method": {"name": "r²SCAN, from cells of slightly less and more volume with the shape and atoms relaxed, at 0 K", "program": "dft", "known_error": "In our tests of r²SCAN on nine mostly stiff crystals without moments, the gap's dE/d ln V was on average 1.0 eV from the measured one and its dE/dP 7 meV per GPa, though a soft crystal's error per GPa can be many times that."}, "notes": ["The remaining notes are on the crystal's structure and ground state.", "The gap in r²SCAN is typically 20 to 30% too narrow, by our tests."], "caution": "Some of these results are doubtful; see the notes after them.", "values": {"gap_slope_with_pressure_meV_per_GPa": 2.8, "gap_slope_with_log_volume_eV": -0.54, "least_direct_gap_slope_with_log_volume_eV": null, "hydrostatic_bulk_modulus_GPa": 197}, "structure": {"cell": {"a": 3.74, "b": 9.86, "c": 9.971}, "sites": [["Ti", "4a", 0, 0.1339, 0], ["Ti", "4a", 0, 0.1345, 0.3908], ["Ti", "4a", 0, 0.1946, 0.6954], ["O", "4a", 0, 0.0454, 0.8222], ["O", "4a", 0, 0.246, 0.1805], ["O", "4a", 0, 0.3139, 0.5188], ["N", "4a", 0, 0.0463, 0.5585], ["N", "4a", 0, 0.3029, 0.8645]], "relaxed_in": "r²SCAN", "starting_structure": "a calculated one from the Materials Project"}, "ground_state": {"method": "r²SCAN", "program": "dft", "energy_above_hull_meV_per_atom": 60, "band_gap_eV": 2.16, "magnetic_order": "none"}, "notes_on_the_results": {"notes": ["With 2% less and more volume (steps of 0.02 in ln V), and the shape and atoms relaxed, the pressure changes by +4.15 and −3.74 GPa, which is a bulk modulus of 197 GPa. Each 1% of volume changes a by 0.22%, b by 0.35% and c by 0.43%.", "The r²SCAN gap changes by +14 meV when squeezed and by −8 meV when stretched, so dE/d ln V is −0.54 eV and dE/dP is 2.8 meV per GPa. The two sides differ, so that slope is rough.", "The least direct gap changes by +3 meV when squeezed and by +6 meV when stretched. Those make no single slope. The squeezed side alone gives a dE/d ln V of −0.14 eV and the stretched side 0.31, and neither counts as a result.", "A slope of under 1 eV in the volume is within the method's error, so even its sign is unsure.", "The remaining notes are on the crystal's structure and ground state.", "Another structure of this formula, one from the Materials Project in space group Cm, lies 49 meV per atom below the crystal."]}, "run_times": {"this_property": ["r²SCAN relaxation in a fixed cell, 6 runs (16 atoms, 240 k-points): from 17 s (6 steps) to 63 s (7 steps) on 16 vCPUs, summing to 4.1 min.", "r²SCAN single point with band energies, 3 runs (16 atoms, 48 k-points): from 17 s (bands at 31 k-points) to 21 s (bands at 47 k-points) on 4 vCPUs (Intel Xeon), summing to 55 s.", "Together these used 69 vCPU-minutes."]}}